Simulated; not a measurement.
{"title": "Selective deposition: a molecule's loss from a full layer of SiMe₃(NHSiMe₃) [hexamethyldisilazane] on bare Ru(0001), by H₂ [hydrogen]", "notation": "A star marks what is bound to the surface. Where an atom or a bond is called the face's, it may be the layer's.", "scope": "Only a few sorts of loss were searched, and “the by-product” is whatever leaves the layer. The co-reactant has to react within the layer. Any that splits elsewhere on the metal and diffuses in is left out. No other isomer of what leaves was searched.", "series": [{"series": "Selective deposition: a molecule's loss from a layer of SiMe₃(NHSiMe₃) [hexamethyldisilazane] on each surface, by H₂ [hydrogen]", "what_changes": "the surface"}, {"series": "Selective deposition: a molecule's loss from a layer of each inhibitor on bare Ru(0001), by H₂ [hydrogen]", "what_changes": "the inhibitor"}, {"series": "Selective deposition: a molecule's loss from a layer of SiMe₃(NHSiMe₃) [hexamethyldisilazane] on bare Ru(0001), by each co-reactant", "what_changes": "the co-reactant"}], "method": {"slab": "The slab was cut from the bulk crystal, with 4 atomic layers. The lowest 2 are held at the bulk's places. Its pattern was then repeated in a wider cell. It carries a layer of Si₂C₆H₁₈N from SiMe₃(NHSiMe₃), held by C–Ru and N–Ru bonds (SiMe₃(NHSiMe₃) → Si₂C₆H₁₈N* + ½ H₂), with 3 in the cell, or 1.9 per nm². Learned potentials proposed that packing, and it's full by our own criterion. For each sort of loss up to three molecules were tried, from the half that the potential finds better held (or the nearest pairs, for a disulfide), and the easiest is given. A weaker one may go sooner, and the last ones later. For this record DFT relaxed all but the 50 held atoms of the slab's 181 (Ru₁₀₀Si₆C₁₈H₅₄N₃), in a periodic cell of 13.49 by 13.49 Å at 120° (1.57 nm²) that is 30 Å high.", "dft": "Plane-wave PAW DFT, with a cutoff of 510 eV (around which the plane waves fade out), a 2×2 mesh of k-points shifted from Γ by 0.5 and 0.5 of a step, Gaussian smearing of 0.2 eV and a dipole correction. Each gas is one molecule in a box, at the same cutoff. Structures were converged on r²SCAN+rVV10's own forces, to 0.03 eV/Å unless a doubt says otherwise, by our optimiser, in which a learned potential only chooses the next point. Each energy is then a single point with a search for lower electronic states, magnetic ones included. The values in optB88-vdW, rev-vdW-DF2 and RPBE are such single points on r²SCAN+rVV10's structures, and not those methods' own minima or saddles. RPBE has no dispersion term, so can put a state that dispersion binds, as it does a large adsorbed molecule, far too high.", "search_for_poses": "The bound state is the lowest unreacted one that the searches for reactions met, so only places near the reacting sites were tried.", "search_for_reactions": "The sorts of reaction were chosen by rule, from the molecule's groups and the face's sites. Each was searched with the potential PET-MAD (PET-MAD-S 1.6, learned from r²SCAN without spin), with D3(BJ) added, from many docked starts at a few sites of each kind, by climbing from half-made bonds and by driving them. DFT followed the likeliest paths of the likeliest sorts, going by their tops and by how firmly their products are held. A product is its own path's, and a lower one may lie at another site. A saddle has a negative curvature in DFT, and was followed down on both sides. No barrier was searched for between the gas, the bound state and a path's own start. A lower path, or another reaction altogether, may exist.", "warnings": "The optimiser's points go through the program's interface for dynamics, which can warn of a trajectory's energy whenever the search jumps to an unrelated structure. A real change of electronic state at a given structure shows against its single point, and is then listed as a doubt.", "states": "All of these are r²SCAN+rVV10's, unless a key names another method. An atom's number is its place in the cell, and a bonded neighbour is any atom within about 1.3 times the sum of the covalent radii, which at a saddle can be a mere contact. Energies count from the surface before the step, with any arriving gas far away. An imaginary wavenumber is from DFT's curvature along a direction that the optimiser's model gave, so its size is a lower limit. Where a molecule has no bound empty level, its LUMO is a state of its box. The dipole is the whole cell's, and is positive where its positive end is on top. Lists of vibrations hold the other atoms still, and so can give a smaller imaginary one. Positions are those of the molecule and the atoms that hold it, with the vacuum along +z."}, "known_errors": ["This method's transition states missed our check against measurements: r²SCAN+rVV10 put 18 of 19, mostly of small molecules on silicon and metals, lower against the gas than experiments do, and was off by 0.38 eV on average (76% of their mean size, or 3.7 decades in a rate at 250 °C), and rev-vdW-DF2 by 0.30 eV (59%). A second check judged r²SCAN+rVV10's mean errors by pass marks that we fixed beforehand. Its measurements are mostly of small molecules, and its desorptions mostly of weakly bound ones, near 200 K. The 55 free-energy barriers to desorption from metals were 22% off, mostly too high, which passes, but is no better than guessing one value for all (rev-vdW-DF2 was 30% off, mostly too low, and misses). Without Au and Ag r²SCAN+rVV10's error is 32%, which would miss. The 31 on bare oxides and graphite were 18% off, which passes (rev-vdW-DF2 was 29% off, and misses). The 20 prefactors of desorption were 1.5 decades off, mostly too high, which only just passes, but is no better than guessing one value for all. The 16 free-energy barriers to a first reaction on metals were 26% off, mostly too low, which misses (rev-vdW-DF2 was 26% off, mostly too low, and misses). The 14 free-energy barriers to a layer's decomposition on metals were 51% off, mostly too high, which misses, and is no better than guessing one value for all (rev-vdW-DF2 was 50% off, and misses). The worst was four times too high, in a perfect layer that left its fragments no free site, and 3 more layers gave no value. The 10 chances that a precursor reacts at a collision were 4.2 decades off, too high in 8, which misses, and is no better than guessing one value for all (rev-vdW-DF2 was 4.0 decades off, too high in 8, and misses). About half of those references are our estimates from the dose that saturates a face, whereas the calculation is for its best site. The 12 chances that H₂ or CH₄ reacts at a collision with a metal were 1.6 decades off, too high in 12, which passes (rev-vdW-DF2 was 1.0 decades off, too high in 10, and passes). The 43 full layers' densities were 27% off, which misses. On metals the outcome was right for 42 of 43 molecules that react on heating, and 18 of 27 that leave whole, which misses. Another 5 of its slowest cases hadn't ended. No rate was checked for a precursor of Mo, Ru or Hf, on a native oxide, or for any precursor on a layer.", "Outside the rates, energies are electronic ones, extrapolated to no smearing, with no zero-point, thermal or entropy terms and no spin–orbit coupling. They hold for this slab and coverage, and the slab's size wasn't varied for this case.", "The layer is one small, perfect patch, and its neighbours' rearranging adds noise to every energy. A molecule beside a gap, a step or an earlier loss may go much sooner. One that has made further bonds to the face or to its neighbours, which this layer leaves out, may go much later.", "These are calculated steps on ideal slabs, and no forecast of whether or where a film grows, even where the methods agree. A rule that we built on such steps called 22 of 50 published cases of selective deposition rightly (44%), where always saying “no selectivity” gets 25."], "doubts": ["Some of these results are doubtful; see the notes after them."], "reactions": [{"sort": "the group's replacement by the co-reactant", "equation": "C₆H₁₈NSi₂* + H₂ → SiMe₃(NHSiMe₃) + H*", "reacting_bonds": {"where_the_path's_search_began": "at a Ru atom bonded to one C and nine Ru, for the first molecule that was tried", "bonds_to_form": ["H183–C156"], "bonds_to_break": ["H182–H183"], "pairs_that_the_search_drew_together": ["H182–Ru95"], "bonds_free_to_break_or_stay": ["C156–Ru94", "C156–Ru95", "C156–Ru99"]}, "outcome": "One saddle was found on the path.", "doubts": ["Some of these results are doubtful; see the notes after them."], "values": [{"quantity": "energy of the highest saddle, from the reactants apart", "eV": {"r²SCAN+rVV10": 0.1, "optB88-vdW": 0.29, "rev-vdW-DF2": 0.2, "RPBE": 0.32}, "agreement": "The slab's 3 methods with dispersion agree on the sign, and span 0.19 eV, or 190% of r²SCAN+rVV10's value. RPBE, without dispersion, has the same sign as r²SCAN+rVV10."}, {"quantity": "largest rise to a saddle on the path itself", "definition": "The energy of the saddle less that of the path's start.", "eV": {"r²SCAN+rVV10": 1.3, "optB88-vdW": 1.17, "rev-vdW-DF2": 1.2, "RPBE": 1.02}, "agreement": "The slab's 3 methods with dispersion span 0.13 eV, or 10% of r²SCAN+rVV10's value."}, {"quantity": "reaction energy with all the products on the surface, from the reactants apart", "eV": {"r²SCAN+rVV10": -0.52, "optB88-vdW": -0.57, "rev-vdW-DF2": -0.46, "RPBE": -0.8}, "agreement": "The slab's 3 methods with dispersion agree on the sign, and span 0.11 eV, or 21% of r²SCAN+rVV10's value. RPBE, without dispersion, has the same sign as r²SCAN+rVV10."}, {"quantity": "reaction energy with the by-product in the gas, from the reactants apart", "eV": {"r²SCAN+rVV10": 0.58, "optB88-vdW": 0.7, "rev-vdW-DF2": 0.45, "RPBE": -1.81}, "agreement": "The slab's 3 methods with dispersion agree on the sign, and span 0.25 eV, or 43% of r²SCAN+rVV10's value. RPBE, without dispersion, has the opposite sign to r²SCAN+rVV10."}, {"quantity": "desorption energy of the by-product, which includes the surface's relaxation afterwards, with no barrier searched for", "eV": {"r²SCAN+rVV10": 1.1, "optB88-vdW": 1.27, "rev-vdW-DF2": 0.91, "RPBE": -1.01}, "agreement": "The slab's 3 methods with dispersion agree on the sign, and span 0.36 eV, or 33% of r²SCAN+rVV10's value. RPBE, without dispersion, has the opposite sign to r²SCAN+rVV10."}], "states": [{"state": "the path's start", "is": "a minimum", "energy_eV": -1.2, "lengths_Å": {"H183–C156": 2.83, "H182–H183": 2.77, "H182–Ru95": 1.84, "C156–Ru94": 2.3, "C156–Ru95": 2.15, "C156–Ru99": 2.29}, "bonded_neighbours_Å": {"Ru94": "H158 1.90, C156 2.30, 9 Ru at 2.58 to 2.73", "Ru95": "H183 1.84, H182 1.84, C156 2.15, 9 Ru at 2.67 to 2.78", "Ru99": "H157 1.92, C156 2.29, 9 Ru at 2.59 to 2.73", "C156": "H157 1.16, H158 1.17, Si155 1.91, Ru95 2.15, Ru99 2.29, Ru94 2.30", "H182": "Ru95 1.84, Ru91 1.87, Ru100 1.88", "H183": "Ru95 1.84, Ru86 1.86, Ru90 1.91"}, "bader_charges_e": {"Ru94": 0.06, "Ru95": 0.23, "Ru99": 0.05, "C156": -1.01, "H182": -0.26, "H183": -0.28, "sum over the atoms from the gas": -0.54}, "work_function_eV": 3.67, "dipole_e_Å": 1.3, "other_bonds_since_the_reactants": "Ru86–H183, Ru90–H183, Ru91–H182, Ru95–H183 and Ru100–H182 formed"}, {"state": "the saddle", "is": "a saddle", "energy_eV": 0.1, "lengths_Å": {"H183–C156": 1.36, "H182–H183": 2.48, "H182–Ru95": 1.85, "C156–Ru94": 2.45, "C156–Ru95": 2.25, "C156–Ru99": 2.6}, "angles_deg": {"H182–H183–C156": 90, "Ru94–C156–H183": 86, "Ru95–C156–H183": 48, "Ru99–C156–H183": 115}, "imaginary_wavenumber_per_cm": 765, "bonded_neighbours_Å": {"Ru94": "H158 1.96, C156 2.45, 9 Ru at 2.57 to 2.75", "Ru95": "H183 1.69, H182 1.85, C156 2.25, 9 Ru at 2.69 to 2.78", "Ru99": "9 Ru at 2.57 to 2.74", "C156": "H157 1.14, H158 1.14, H183 1.36, Si155 1.93, Ru95 2.25, Ru94 2.45", "H182": "Ru95 1.85, Ru91 1.87, Ru100 1.90", "H183": "C156 1.36, Ru95 1.69"}, "bader_charges_e": {"Ru94": 0.01, "Ru95": 0.08, "Ru99": -0.01, "C156": -0.87, "H182": -0.27, "H183": 0.03}, "work_function_eV": 3.53, "dipole_e_Å": 1.43, "other_bonds_since_the_reactants": "Ru91–H182 and Ru100–H182 formed"}, {"state": "the path's end", "is": "a minimum", "energy_eV": -0.52, "lengths_Å": {"H183–C156": 1.1, "H182–H183": 2.73, "H182–Ru95": 1.9, "C156–Ru94": 3.84, "C156–Ru95": 3.96, "C156–Ru99": 3.26}, "bonded_neighbours_Å": {"Ru94": "9 Ru at 2.56 to 2.71", "Ru95": "H182 1.90, 9 Ru at 2.58 to 2.75", "Ru99": "9 Ru at 2.57 to 2.73", "C156": "H157 1.09, H158 1.09, H183 1.10, Si155 1.87", "H182": "Ru91 1.89, Ru100 1.90, Ru95 1.90", "H183": "C156 1.10"}, "bader_charges_e": {"Ru94": -0.06, "Ru95": 0.0, "Ru99": -0.03, "C156": -0.76, "H182": -0.29, "H183": -0.01}, "work_function_eV": 3.82, "dipole_e_Å": 1.17, "other_bonds_since_the_reactants": "Ru91–H182 and Ru100–H182 formed, and Ru94–H158 and Ru99–H157 parted"}, {"state": "the surface after the step", "is": "a minimum", "lengths_Å": {"H182–Ru95": 1.89}, "bonded_neighbours_Å": {"Ru94": "9 Ru at 2.57 to 2.70", "Ru95": "H182 1.89, 9 Ru at 2.59 to 2.74", "Ru99": "9 Ru at 2.56 to 2.71", "H182": "Ru91 1.89, Ru95 1.89, Ru100 1.89"}, "bader_charges_e": {"Ru94": -0.08, "Ru95": 0.01, "Ru99": -0.07, "H182": -0.29}, "work_function_eV": 3.8, "dipole_e_Å": 1.19, "other_bonds_since_the_reactants": "Ru91–H182 and Ru100–H182 formed"}, {"state": "the leaving gas", "is": "a molecule of Si₂C₆H₁₉N", "lengths_Å": {"H183–C156": 1.09}, "bonded_neighbours_Å": {"C156": "H158 1.09, H183 1.09, H157 1.09, Si155 1.87", "H183": "C156 1.09"}, "bader_charges_e": {"C156": -0.73, "H183": 0.0}, "homo_lumo_gap_eV": {"r²SCAN+rVV10": 5.47}}], "vibrations_at_its_top": {"method": "r²SCAN+rVV10, harmonic, with imaginary wavenumbers written as negative", "moving_atoms": "C6H20NRuSi2", "zero_point_energy_less_the_reactants_eV": 0.06, "wavenumbers_per_cm": [3514, 3118, 3106, 3098, 3095, 3095, 3091, 3089, 3086, 3058, 3050, 3017, 3008, 3005, 2968, 2928, 2530, 2426, 1771, 1453, 1452, 1447, 1445, 1437, 1435, 1431, 1429, 1422, 1412, 1272, 1269, 1266, 1264, 1257, 1240, 1197, 1152, 1121, 1106, 956, 877, 873, 846, 840, 836, 812, 806, 792, 757, 756, 750, 742, 702, 687, 686, 681, 652, 649, 613, 579, 421, 411, 361, 347, 311, 281, 268, 239, 217, 211, 203, 193, 188, 181, 172, 172, 159, 153, 139, 133, 129, 107, 97, 79, 73, 52, 43, 41, 27, -768]}, "positions_Å": {"the saddle": "Ru91 -5.41 7.75 12.32; Ru94 0.02 7.79 12.30; Ru95 -2.66 7.79 12.44; Ru99 -1.33 10.13 12.31; Ru100 -4.07 10.18 12.32; Si155 -1.77 7.97 16.07; C156 -1.40 8.36 14.21; H157 -1.55 9.49 14.23; H158 -0.29 8.09 14.22; C159 -3.57 8.32 16.33; H160 -4.20 7.67 15.72; H161 -3.80 9.35 16.04; H162 -3.85 8.19 17.38; C163 -0.70 9.11 17.09; H164 0.36 8.97 16.91; H165 -0.89 8.95 18.16; H166 -0.95 10.15 16.86; C167 1.54 6.30 15.83; Si168 0.12 5.52 16.74; C169 0.46 5.64 18.58; C170 -0.11 3.73 16.23; N171 -1.38 6.32 16.35; H172 2.49 5.84 16.09; H173 1.63 7.37 16.03; H174 1.41 6.20 14.74; H175 1.40 5.14 18.84; H176 0.55 6.69 18.89; H177 -0.34 5.19 19.17; H178 0.76 3.11 16.46; H179 -0.28 3.68 15.15; H180 -0.98 3.29 16.73; H181 -2.08 5.68 16.00; H182 -4.08 8.57 13.34; H183 -2.08 7.22 13.92", "the surface after the step": "Ru91 -5.38 7.77 12.32; Ru94 0.01 7.78 12.30; Ru95 -2.68 7.77 12.33; Ru99 -1.33 10.12 12.30; Ru100 -4.04 10.14 12.33; H182 -4.04 8.57 13.38"}, "notes_on_the_results": {"doubts": ["At the path's start H182–H183 parted already. No saddle was located for that, and one may lie higher.", "One of the potential's lowest adsorbed complexes reacted as DFT relaxed it, by this step or another, so there may be a way with no barrier."]}}], "rates": {"about": "Rates are by transition-state theory, from each named method's energies on r²SCAN+rVV10's structures, with a value for each temperature. The spread is the range of the methods' logarithms. rev-vdW-DF2 and optB88-vdW are close kin, so their agreement shows little. Gases are ideal, with their translation, rigid rotation, symmetry number and spin. Calculated vibrations are r²SCAN+rVV10's harmonic ones, of the whole molecule and of the surface's light atoms that it engages. A small imaginary one counts as real, and any under 50 cm⁻¹ is raised to that. Every site is taken to cover 0.2 nm², to match the calculated one, to ignore its neighbours and to trap each molecule that strikes it while it's empty. Desorption follows from that by detailed balance. “At once” marks a constant over kT/h, about 10¹³ s⁻¹, where this theory fails and no spread is given. A reaction's rate is how fast an unreacted site is converted for good, if that were its only reaction. A layer's group that leaves as a molecule counts as lost only once it's in the gas. The rate includes the wait for a molecule, so it can't exceed the collisions, and methods that all reach that limit may still differ on the barrier. Tunnelling, other conformers and a weakly bound molecule's free gliding are left out, so the spread isn't the whole error. These are single steps on an ideal face, and not rates of growth.", "celsius": [150, 250, 350, 450], "gas_pressure_Pa": 10, "log10_collisions_with_a_site_per_second": [5.3, 5.2, 5.2, 5.1], "reactions": [{"equation": "C₆H₁₈NSi₂* + H₂ → SiMe₃(NHSiMe₃) + H*", "note": "Its path passes through a minimum at -1.20 eV in r²SCAN+rVV10, and its rate includes the wait there, with another state's vibrations standing in for that minimum's.", "vibrations": "calculated", "log10_reverse_rate_constant_per_second": {"r²SCAN+rVV10": [6.6, 7.6, 8.3, 8.8], "rev-vdW-DF2": [6.1, 7.2, 8.0, 8.5], "optB88-vdW": [3.8, 5.4, 6.4, 7.2], "spread": [2.8, 2.2, 1.9, 1.6]}, "desorption_of_its_by_product": {"log10_prefactor_per_second_at_250_C": 17.5, "arrhenius_activation_energy_eV_at_250_C": {"r²SCAN+rVV10": 1.03, "rev-vdW-DF2": 0.84, "optB88-vdW": 1.2}, "log10_rate_constant_per_second": {"r²SCAN+rVV10": [5.2, 7.6, 9.2, 10.3], "rev-vdW-DF2": [7.5, 9.4, 10.7, 11.6], "optB88-vdW": [3.2, 6.0, 7.8, 9.1], "spread": [4.3, 3.4, 2.9, 2.5]}}, "log10_chance_that_a_colliding_molecule_reacts_before_it_leaves": {"r²SCAN+rVV10": [-4.7, -3.3, -2.9, -2.7], "rev-vdW-DF2": [-4.6, -4.0, -3.6, -3.4], "optB88-vdW": [-6.2, -4.9, -4.3, -3.9], "spread": [1.6, 1.6, 1.4, 1.2]}, "log10_rate_per_site_per_second": {"r²SCAN+rVV10": [-3.2, 0.4, 2.1, 2.5], "rev-vdW-DF2": [-1.4, 1.0, 1.5, 1.8], "optB88-vdW": [-1.4, 0.3, 0.8, 1.2], "spread": [1.8, 0.7, 1.3, 1.3]}}]}, "notes_on_the_results": {"doubts": ["The layer is crowded, in that its weakest molecule gains 0.3 eV less than a lone one in r²SCAN+rVV10. Any one molecule's loss can relieve that, so a fast loss may only thin the layer.", "No bound state of the whole molecule was found."]}, "run_times": ["r²SCAN+rVV10 relaxation, with the learned potential PET-MAD choosing the steps, 9 runs (155 to 183 atoms): 240 to 1,467 s each on 16 vCPUs (AMD EPYC, Intel Xeon).", "r²SCAN+rVV10 single point, with a search for lower electronic states, 15 runs (155 to 183 atoms): 1,521 to 8,293 s each on 16 vCPUs (AMD EPYC, Intel Xeon).", "r²SCAN+rVV10 relaxation of a molecule in the DFT code, with the learned potential PET-MAD choosing the steps, 3 runs (2 to 28 atoms): 15 to 137 s each on 8 vCPUs (AMD EPYC, Intel Xeon).", "r²SCAN+rVV10 single point of a molecule in the DFT code, with a search for lower electronic states, 3 runs (2 to 28 atoms): 15 to 145 s each on 8 vCPUs (AMD EPYC, Intel Xeon).", "search for the step's paths with the learned potential PET-MAD and D3(BJ) (183 atoms): 6,418 s on 32 vCPUs (Intel Xeon).", "r²SCAN+rVV10 search for saddles and their ends in the DFT code, with the learned potential PET-MAD choosing the steps, 5 runs (183 atoms): 5,341 to 24,102 s each on 16 vCPUs (AMD EPYC, Intel Xeon).", "r²SCAN+rVV10 search for saddles and their ends in the DFT code, with the learned potential PET-MAD choosing the steps (183 atoms): 227 s on one H200.", "anneals by molecular dynamics, and relaxations with a learned potential, and not DFT, 2 runs (155 atoms): 48 to 68 s each on one shared H100.", "rev-vdW-DF2 single point of a molecule in the DFT code, with a search for lower electronic states, 3 runs (2 to 28 atoms): 9 to 95 s each on 8 vCPUs (AMD EPYC, Intel Xeon).", "optB88-vdW single point of a molecule in the DFT code, with a search for lower electronic states, 3 runs (2 to 28 atoms): 10 to 159 s each on 8 vCPUs (AMD EPYC, Intel Xeon).", "RPBE single point of a molecule in the DFT code, with a search for lower electronic states, 3 runs (2 to 28 atoms): 5 to 51 s each on 8 vCPUs (AMD EPYC, Intel Xeon).", "rev-vdW-DF2 single point, with a search for lower electronic states (181 atoms): 2,497 s on 16 vCPUs (Intel Xeon).", "optB88-vdW single point, with a search for lower electronic states (181 atoms): 1,122 s on 16 vCPUs (Intel Xeon).", "RPBE single point, with a search for lower electronic states (181 atoms): 736 s on 16 vCPUs (AMD EPYC).", "rev-vdW-DF2 single points on 4 structures in the DFT code, with a search for lower electronic states, 2 runs (183 atoms): 3,587 to 12,199 s each on 16 vCPUs (Intel Xeon).", "optB88-vdW single points on 4 structures in the DFT code, with a search for lower electronic states, 2 runs (183 atoms): 3,631 to 9,778 s each on 16 vCPUs (AMD EPYC, Intel Xeon).", "RPBE single points on 4 structures in the DFT code, with a search for lower electronic states, 2 runs (183 atoms): 4,702 to 8,259 s each on 16 vCPUs (Intel Xeon).", "r²SCAN+rVV10 force constants by finite differences in the DFT code, 13 runs (155 to 183 atoms): 3,137 to 18,340 s each on 16 vCPUs (AMD EPYC, Intel Xeon).", "r²SCAN+rVV10 force constants by finite differences in the DFT code, 2 runs (2 to 28 atoms): 29 to 3,229 s each on 8 vCPUs (AMD EPYC, Intel Xeon)."]}